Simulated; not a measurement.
{"material": "amorphous Ge₃₁S₃₈Te₃₁", "family": "selector and phase-change alloys", "design": {"base": "Te", "second": "Ge", "second_percent": 31, "third": "S", "third_percent": 38, "fourth": null, "fourth_percent": 0}, "nominal_atomic_percent": {"Ge": 31.0, "S": 38.0, "Te": 31.0}, "method": "One cell of this glass, which learned potentials quenched from the melt and DFT then relaxed. One cell's values scatter about the glass's. The melts were cooled under a load, which was chosen to bring six trial glasses near their measured densities. So fast a quench leaves more disorder than a real glass has, and the composition may really crystallise or unmix. VASP then calculated the cells in r²SCAN+rVV10 at one k-point, without spin. A cell counts as relaxed if no force is over 0.15 eV/Å. A learned potential proposes how the ions follow a strain or a field, and directions in which it slides are pinned. That can leave one cell's modulus a fifth too high. The moduli are Voigt's averages, an upper bound. Neighbours are counted within 0.4 Å of the sum of their covalent radii but not across four-membered rings, and their means are over the atoms. The mean bond length averages each kind of bond's median. The formation energy is from the elements' crystals and molecules, whose runs had their own cutoff and k-meshes, with no correction. The electrons' responses are plain r²SCAN's. The spectrum is of independent electrons on a finer mesh, with the empty bands raised by HSE06's shift. Tauc's line is fitted where α is 100,000 to 400,000 per cm. The index is at 1550 nm, from that spectrum alone. The index leaves out the defects' absorption, below the Tauc gap or under 0.25 eV in r²SCAN. A nearly gapless cell's index can be a fifth from the others'.", "check_against_measurements": {"summary": "Against measurements on chalcogenide films and glasses, this method's mean error, and its root-mean-square error in a change, were: density 3% low and 4% (32 cases, and 1 with no value); Young's modulus 14% low and 20% (32 cases); index 7% high and 11% (18 cases); dielectric constant κ 4% high and 24% (8 cases, and 2 with no value); Tauc gap 22% low and 29% (27 cases). Over amorphous materials of all sorts, they were 1% high and 2% for 50 bond lengths, and 1% high and 13% for 53 coordination numbers. Between like materials the Tauc gap did no better than predicting no change. There were too few cases to judge dielectric constant κ. No formation energy or thermal conductivity was compared.", "properties": {"density": {"bar": "met", "least_change_taken_as_resolved": "10%"}, "Young's modulus": {"bar": "missed, with an error in a change of 20%, against a bar of 13% and 44% for predicting no change", "least_change_taken_as_resolved": "22%"}, "refractive index": {"bar": "missed, with an error in a change of 11%, against a bar of 3.5% and 22% for predicting no change", "least_change_taken_as_resolved": "13%"}, "mean bond length": {"bar": "missed, with an error in a change of 2.7% among films, against a bar of 2% and 22% for predicting no change", "least_change_taken_as_resolved": "4%"}, "mean coordination number": {"bar": "missed, with an error in a change of 13% (15% among films), against a bar of 10% and 69% for predicting no change", "least_change_taken_as_resolved": "17%"}}, "failed": {"Tauc gap, between like materials": "an error in a change of 29%, against a bar of 9% and 24% for predicting no change"}}, "atoms_in_the_cell": {"Ge": 31, "S": 38, "Te": 31}, "density_g_per_cm3": 4.12, "youngs_modulus_gpa": 23.01, "mean_coordination": 2.6, "mean_bond_length_angstrom": 2.411, "formation_energy_ev_per_atom": -0.137, "static_dielectric_constant": 14.54, "refractive_index": 2.967, "tauc_gap_ev": 0.86, "bulk_modulus_gpa": 15.927, "shear_modulus_gpa": 9.137, "electronic_dielectric_constant": 8.395, "hse06_gap_between_levels_at_gamma_ev": 1.194, "failures": [], "structure_from_the_learned_potential": {"cubic_cell_side_angstrom": 14.348, "positions_angstrom": {"Ge": [[12.904, 5.417, 8.109], [2.928, 3.129, 13.712], [12.903, 6.553, 1.119], [12.833, 9.426, 3.267], [7.763, 8.357, 10.887], [7.541, 12.597, 5.513], [8.597, 10.88, 12.863], [10.469, 7.71, 9.816], [1.532, 6.373, 6.851], [10.199, 2.431, 12.74], [4.56, 1.211, 11.691], [4.384, 8.198, 12.282], [6.902, 3.421, 13.608], [7.777, 0.075, 12.908], [12.516, 1.528, 1.035], [1.14, 6.891, 13.116], [13.158, 4.149, 13.108], [3.139, 13.316, 6.388], [12.486, 6.381, 4.609], [2.486, 12.353, 2.522], [1.958, 3.901, 6.929], [3.078, 11.389, 13.919], [9.171, 1.8, 6.399], [1.914, 10.161, 10.676], [4.133, 4.428, 8.13], [1.871, 3.544, 10.77], [10.753, 12.71, 6.988], [14.187, 12.25, 7.905], [11.152, 11.231, 10.05], [5.864, 1.46, 5.202], [13.864, 12.458, 1.69]], "S": [[10.73, 11.266, 12.235], [3.094, 0.811, 13.287], [4.098, 12.747, 1.028], [3.013, 5.331, 9.833], [3.732, 8.91, 10.315], [9.724, 0.446, 11.882], [0.772, 6.339, 0.904], [8.465, 7.87, 8.807], [0.206, 5.301, 11.731], [4.6, 9.709, 13.917], [3.313, 6.444, 13.178], [9.686, 12.117, 5.111], [7.892, 12.585, 14.126], [10.535, 2.474, 0.578], [0.847, 13.864, 2.83], [9.52, 11.906, 8.714], [3.645, 0.997, 5.682], [7.26, 10.517, 11.094], [12.124, 2.807, 11.66], [12.039, 5.26, 2.725], [14.158, 3.015, 0.404], [1.26, 10.912, 1.145], [11.786, 4.983, 6.189], [5.057, 3.387, 12.257], [9.663, 7.753, 11.91], [12.43, 8.703, 1.17], [1.016, 13.915, 6.966], [11.463, 8.354, 4.717], [7.169, 1.423, 0.216], [6.289, 14.219, 11.266], [6.215, 7.018, 11.746], [12.596, 11.538, 6.517], [12.206, 11.542, 2.912], [11.379, 5.659, 9.73], [8.631, 3.94, 12.239], [11.982, 9.252, 9.341], [11.799, 5.812, 13.69], [14.174, 7.221, 8.042]], "Te": [[5.492, 6.098, 6.725], [0.189, 9.172, 12.396], [0.827, 9.395, 4.366], [6.298, 5.329, 0.908], [8.447, 4.016, 7.582], [0.768, 6.583, 4.298], [6.239, 10.676, 6.842], [13.162, 12.894, 10.196], [3.411, 1.228, 9.418], [1.119, 3.334, 4.505], [3.823, 2.104, 1.707], [3.527, 8.045, 6.739], [1.318, 10.172, 8.142], [6.53, 13.76, 3.475], [2.4, 12.509, 11.702], [9.511, 1.986, 3.774], [8.702, 9.072, 0.343], [0.003, 3.191, 8.566], [11.366, 0.864, 7.426], [8.904, 5.642, 1.677], [7.053, 10.429, 2.137], [7.863, 7.827, 4.952], [3.632, 4.14, 3.488], [3.636, 11.414, 4.632], [7.288, 0.156, 7.267], [12.261, 1.331, 3.662], [5.992, 2.764, 8.708], [8.534, 5.112, 4.369], [5.79, 8.259, 3.215], [12.767, 13.643, 14.048], [4.751, 12.504, 8.323]]}}, "structure_relaxed_by_dft": {"cubic_cell_side_angstrom": 14.411, "positions_angstrom": {"Ge": [[12.937, 5.49, 8.038], [2.87, 3.159, 13.723], [12.96, 6.769, 1.098], [13.075, 9.603, 3.284], [7.835, 8.322, 10.814], [7.57, 12.625, 5.625], [8.603, 10.904, 12.856], [10.57, 7.733, 9.81], [1.529, 6.387, 6.775], [10.221, 2.546, 12.889], [4.593, 1.243, 11.805], [4.593, 8.202, 12.272], [6.896, 3.464, 13.646], [7.824, 0.097, 12.965], [12.46, 1.752, 1.195], [1.211, 7.01, 13.138], [13.19, 4.3, 13.204], [3.091, 13.244, 6.484], [12.569, 6.514, 4.593], [2.347, 12.58, 2.259], [1.889, 3.904, 6.936], [3.148, 10.817, 13.996], [9.088, 1.609, 6.366], [2.042, 10.178, 10.684], [4.025, 4.439, 8.154], [1.747, 3.43, 10.804], [10.81, 12.713, 7.075], [14.254, 12.238, 8.072], [11.226, 11.26, 10.142], [5.754, 1.575, 5.701], [13.773, 12.787, 1.929]], "S": [[10.76, 11.333, 12.319], [3.185, 0.805, 13.444], [4.122, 12.496, 0.946], [2.966, 5.213, 9.952], [3.698, 8.718, 10.308], [9.833, 0.506, 12.069], [0.769, 6.5, 0.877], [8.597, 7.886, 8.739], [0.238, 5.348, 11.832], [5.253, 9.728, 13.678], [3.39, 6.564, 13.308], [9.697, 12.051, 5.241], [7.792, 12.595, 14.093], [10.51, 2.741, 0.662], [0.875, 14.216, 2.811], [9.579, 11.965, 8.828], [3.556, 0.954, 5.962], [7.402, 10.51, 10.984], [12.115, 2.966, 11.767], [12.049, 5.463, 2.682], [14.158, 3.136, 0.423], [0.822, 11.255, 1.206], [11.727, 5.151, 6.151], [5.074, 3.438, 12.263], [9.717, 7.754, 11.889], [12.457, 8.916, 1.215], [0.991, 13.899, 7.104], [11.728, 8.55, 4.794], [7.147, 1.447, 0.189], [6.367, 14.405, 11.277], [6.261, 6.909, 11.464], [12.645, 11.51, 6.704], [12.291, 11.696, 3.243], [11.479, 5.683, 9.714], [8.626, 4.0, 12.297], [12.082, 9.288, 9.406], [11.851, 6.013, 13.737], [14.257, 7.266, 7.968]], "Te": [[5.448, 6.113, 6.765], [0.242, 9.251, 12.369], [1.098, 9.332, 4.223], [6.289, 5.414, 0.849], [8.455, 3.933, 7.444], [0.784, 6.528, 4.209], [6.222, 10.652, 6.726], [13.261, 12.874, 10.367], [3.436, 1.238, 9.514], [1.287, 3.253, 4.477], [3.835, 2.251, 1.635], [3.483, 8.116, 6.726], [1.316, 10.154, 8.172], [6.657, 14.056, 3.63], [2.705, 12.398, 11.709], [9.234, 1.188, 3.745], [8.871, 9.05, 0.247], [14.276, 3.219, 8.489], [11.367, 0.837, 7.361], [8.882, 5.756, 1.591], [7.464, 10.363, 2.231], [7.959, 7.534, 5.044], [3.837, 4.149, 3.649], [3.556, 11.688, 4.429], [7.295, 0.014, 7.5], [12.377, 1.651, 3.755], [5.918, 2.753, 8.659], [8.473, 4.898, 4.207], [5.993, 8.323, 3.265], [12.389, 13.85, 0.038], [4.677, 12.231, 8.38]]}}, "run_times": ["melt and quench on a learned NEP in LAMMPS, and an anneal on PET-MAD-S 1.6, 6 runs (100 atoms): 685 to 1,074 s each on 4 vCPUs (AMD EPYC, Intel Xeon).", "r²SCAN+rVV10 relaxation in VASP, 6 runs (100 atoms): 509 to 1,787 s each on 16 vCPUs (AMD EPYC, Intel Xeon).", "r²SCAN response to a field in VASP, 3 runs (100 atoms): 2,637 to 2,797 s each on 16 vCPUs (AMD EPYC).", "r²SCAN+rVV10 force constants in VASP, 3 runs (100 atoms): 736 to 983 s each on 16 vCPUs (AMD EPYC).", "r²SCAN+rVV10 elastic constants in VASP, 6 runs (100 atoms): 1,005 to 2,361 s each on 16 vCPUs (AMD EPYC).", "HSE06 levels in VASP, 4 runs (100 atoms): 193 to 274 s each on 16 vCPUs (AMD EPYC, Intel Xeon).", "r²SCAN optical spectrum in VASP, 4 runs (100 atoms): 400 to 884 s each on 16 vCPUs (AMD EPYC, Intel Xeon).", "r²SCAN response to a field in VASP, with no result: 153 s on 16 vCPUs (AMD EPYC)."]}